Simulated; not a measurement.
{"formula": "Fr2KLuI6", "space_group": "Fm-3m", "property": "refractive index and optical absorption", "method": {"name": "r²SCAN+rVV10 by independent particles, moved to HSE06's gap, without excitons, local fields, phonons or spin–orbit coupling", "program": "dft", "known_error": "In our tests on 54 crystals with direct gaps over 1.2 eV, it missed the refractive index measured below the gap by 3% on average, while Abbe numbers were about a quarter too high, and absorption near the edge was often only half the measured."}, "notes": ["If p, d or f levels of I form a band edge, spin–orbit coupling mixes them, which can brighten a weak or forbidden transition, though not one that parity forbids.", "The onsets rest on HSE06's gap, which is too narrow in such halides, and leave out excitons, which lower a real edge and so take back part of that error. In our tests on five, that gap lay from 1.5 eV under the measured edge of absorption to 0.3 above it.", "The remaining notes are on the crystal's structure and ground state.", "Nearly all the compounds of Fr from which the hull is built are copies of like elements' compounds, so a missing competing phase is likelier than usual.", "The gap of a halide in r²SCAN+rVV10 is typically 25 to 35% too narrow, by our tests.", "With spin–orbit coupling a gap in r²SCAN+rVV10 is usually too narrow, so it needn't be nearer the real one than the gap without."], "caution": "Some of these results are doubtful; see the notes after them.", "values": {"refractive_index_at_long_wavelengths": 1.86, "electronic_permittivity": 3.44, "refractive_index_at_589_nm": 1.91, "abbe_number": 23, "onset_of_direct_absorption_at_1_per_μm_eV": 4.78, "onset_above_band_gap_eV": 0.21, "onset_of_direct_absorption_at_10_per_μm_eV": 4.9, "direct_absorption_at_589_nm_per_μm": 0, "efficiency_of_an_ideal_solar_cell_0.5_μm_thick_by_direct_absorption_percent": 0.0}, "structure": {"cell": {"a": 12.428}, "sites": [["Fr", "8c", 0.25, 0.25, 0.25], ["K", "4a", 0, 0, 0], ["Lu", "4b", 0.5, 0.5, 0.5], ["I", "24e", 0.2632, 0, 0]], "relaxed_in": "r²SCAN+rVV10", "starting_structure": "a guess, made by putting other elements into another crystal's structure, with its cell estimated from like compounds, by learned potentials and a fit to DFT's volumes"}, "ground_state": {"method": "r²SCAN+rVV10", "program": "dft", "energy_above_hull_meV_per_atom": 29, "magnetic_order": "none"}, "notes_on_the_results": {"notes": ["Every transition is moved up by 0.63 eV, which makes the least direct gap 4.57 eV, as in HSE06. That is also its band gap.", "The transition across r²SCAN+rVV10's least direct gap, at Γ, is forbidden or nearly so: its Kane energy 2|p|²/m is under 0.01 eV. The first transition at that point whose mean Kane energy is 1 eV or more lies 0.23 eV higher.", "Up to 12 eV, the mean ε₂, smoothed by 0.1 eV, has peaks of 4.7 at 5.3 eV, 6.1 at 7.2 eV, 5.9 at 7.9 eV and 5.2 at 8.5 eV.", "Spin–orbit coupling, which is left out, narrows the least direct gap by 0.25 eV, and may move the onsets by as much."]}, "run_times": {"this_property": ["HSE06 single point with band energies (10 atoms, 16 k-points, bands at 2 k-points): 20 s on 32 vCPUs (Intel Xeon).", "r²SCAN+rVV10 single point with independent-particle optics, 2 runs (10 atoms, 4×4×4 k-mesh): 49 s (1 k-point for the optics, 40 empty bands) and 5.0 min (84 empty bands, k·p interpolation between the k-points) on 4 vCPUs (Intel Xeon).", "Together these used 34 vCPU-minutes."]}}